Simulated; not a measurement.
{"title": "The residual resistivity of TiAl (L10) with a long-range order of 0.00", "composition, at.%": {"Ti": 50.0, "Al": 50.0}, "the perfect crystal": "TiAl (L10), P4/mmm (123)", "series": ["The residual resistivity of TiAl (L10) as it loses its order", "The residual resistivity of aluminides with a long-range order of about 0"], "method": "The Kubo–Greenwood formula, summed by our own script on the levels and velocities of plane-wave PAW DFT in VASP 6.6.1, in r²SCAN, PBEsol and LDA, all on structures that PBEsol relaxed at 400 eV on 2×2×2 k-points. Each method has one self-consistent run on each cell, on 8 other inequivalent k-points, at 400 eV, with a Gaussian smearing of 0.1 eV and the PBE PAW datasets Al and Ti_pv. The runs have no spin, and no moments were tried. A periodic cell conducts perfectly by itself, so each one's conductivity, as a mean over directions, was summed with an added scattering rate η of 0.1 to 0.5 eV (a Lorentzian's half width), and fitted to 1/(ρ + aη) + cη. The result is the cells' mean ρ, and the extrapolation is our own. The atoms are at rest, so it leaves out phonons, as well as grain boundaries, surfaces, spin–orbit coupling and localisation beyond the cell.", "structures found by": "Three supercells of different shapes each had 102 Ti and 102 Al sites. In each, 51 random atoms of each element swapped places. The long-range order is 1 less the shares of each element's sites that hold the other, so that 0 is random. Each cell was shaken and relaxed on the learned potential PET-MAD, and PBEsol then relaxed its atoms and its cell. The disorder is frozen in, and wasn't annealed. We didn't calculate whether the crystal would hold so much, or would hold it in this form, so a real film may instead have other defects, clusters or a second phase.", "our tests": "We compared about 680 of our results with about 3 defects for each 100 sites, in PBEsol, with the dilute limit by another method and program, which they needn't match exactly. In hosts with ample carriers, about 530 defects with no spin gave a median of 0.99 times that limit, with four fifths between 0.78 and 1.22 times, and all between 0.3 and 2.5. Another 70 weak scatterers, whose limit is under 5 µΩ·cm, gave 0.8 to 2.3 times, and 34 that were run with spin 0.2 to 1.9. In semimetals and other hosts with few carriers, 46 gave 0.1 to 3.3 times. That leaves out the cases that we call unresolved and ten whose guests lay in another place, and no larger amount was compared. The functionals share these errors, so their spread is no bound on them.", "lab check": "This method narrowly passed its lab check on crystals. r²SCAN (or PBEsol, for three with moments) was off by a factor of 1.32 on average, where our limit for passing is 1.35, against the measured residual resistivities of 21 crystals with 2 to 26% of vacancies or solutes. It gave 0.6 to 1.3 times the measured value, but 3.5 times for one nitride whose perfect crystal is unstable. It put in the right order all ten pairs that differ only in amount, and whose measured values differ by over 20%. None had interstitials or exchanged atoms, and none was of NiAl, TiN, Ru, Mo, Rh or Ir.", "doubts": ["These cells have no spin, though r²SCAN gives their host or guest moments in some of our other runs. So r²SCAN's value may not be for its own lowest state."], "results": {"r²SCAN": {"the residual resistivity, in µΩ·cm": 162, "the same from each cell alone, µΩ·cm": [159, 166, 162], "the same from η of 0.2 to 0.6 eV, µΩ·cm": 162, "states at the Fermi level, per eV and atom": 0.83, "the perfect crystal's states there": 0.75, "energy over the perfect crystal, eV per atom": 0.188}, "PBEsol": {"the residual resistivity, in µΩ·cm": 154, "the same from each cell alone, µΩ·cm": [151, 157, 153], "the same from η of 0.2 to 0.6 eV, µΩ·cm": 153, "states at the Fermi level, per eV and atom": 0.92, "the perfect crystal's states there": 0.89, "energy over the perfect crystal, eV per atom": 0.166}, "LDA": {"the residual resistivity, in µΩ·cm": 152, "the same from each cell alone, µΩ·cm": [150, 155, 152], "the same from η of 0.2 to 0.6 eV, µΩ·cm": 152, "states at the Fermi level, per eV and atom": 0.94, "the perfect crystal's states there": 0.91, "energy over the perfect crystal, eV per atom": 0.17}}, "the methods' range, as % of their mean": 6, "the relaxed cells, in PBEsol": {"density, g/cm³": 3.87, "the perfect crystal's density, g/cm³": 3.94, "swelling over the perfect crystal with as many sites, % by volume (unsure by 0.5 points or more)": 1.8, "the largest principal strain of any cell against the perfect crystal, at equal volumes, % (unsure by up to 2 points)": 2.9, "rms move of the atoms from their sites, Å": 0.09, "shortest and typical distance from an atom of the first element to the nearest of the second, Å": {"Al–Al": [2.71, 2.79], "Al–Ti": [2.66, 2.76], "Ti–Ti": [2.69, 2.78]}}, "the first cell": {"vectors, Å": [[-0.079, 11.367, -7.999], [-14.16, -2.747, -4.006], [-5.712, 8.547, 11.974]], "atoms, Å": [["Al", -17.12, 5.81, -0.09], ["Al", -15.62, 7.16, 6.04], ["Al", -17.13, 5.79, 3.9], ["Al", -9.95, 10.01, -9.99], ["Al", -17.14, 17.09, 0.04], ["Al", -17.11, 8.63, -0.05], ["Al", -15.61, 12.79, 2.01], ["Al", -15.68, 15.66, 2.03], ["Al", -17.11, 14.28, 0.02], ["Al", -14.12, 0.03, -3.95], ["Al", -14.17, 11.44, -8.03], ["Al", -14.22, 2.94, -3.97], ["Al", -14.24, 5.71, -7.96], ["Al", -14.25, 5.82, -0.02], ["Al", -12.83, 7.14, 6.04], ["Al", -14.29, 17.09, -0.01], ["Al", -14.19, 8.59, -8.0], ["Al", -12.78, 10.06, -2.03], ["Al", -12.82, 10.07, 2.01], ["Al", -12.77, 9.98, 6.01], ["Al", -14.25, 8.55, 3.97], ["Al", -7.03, 1.45, -1.96], ["Al", -14.26, 11.47, -4.06], ["Al", -12.74, 12.85, 2.04], ["Al", -14.22, 14.32, -0.02], ["Al", -9.91, 1.51, -1.96], ["Al", -11.26, 0.09, -3.91], ["Al", -9.94, 1.53, 1.93], ["Al", -11.37, 2.91, -3.94], ["Al", -11.42, 2.97, 0.0], ["Al", -9.92, 7.13, -5.98], ["Al", -11.35, 5.72, -7.93], ["Al", -9.95, 7.21, -2.04], ["Al", -11.41, 5.79, 0.0], ["Al", -9.98, 7.1, 6.05], ["Al", -11.45, 5.8, 3.94], ["Al", -10.01, 18.49, 1.99], ["Al", -10.0, 10.05, 2.0], ["Al", -11.43, 8.71, -0.02], ["Al", -11.37, 8.65, 3.97], ["Al", -10.02, 12.89, -2.11], ["Al", -9.97, 12.89, 1.97], ["Al", -11.39, 11.51, -0.09], ["Al", -10.04, 15.68, 1.99], ["Al", -4.22, 7.16, -6.04], ["Al", -11.39, 14.24, 4.03], ["Al", -7.16, 4.29, -2.0], ["Al", -7.09, 4.26, 1.89], ["Al", -7.1, 7.15, -2.02], ["Al", -7.24, 7.16, 1.88], ["Al", -8.58, 5.73, -0.04], ["Al", -8.6, 5.74, 3.92], ["Al", -7.17, 18.48, 2.01], ["Al", -7.1, 9.97, -6.05], ["Al", -8.48, 8.52, -7.95], ["Al", -7.15, 10.01, -2.04], ["Al", -8.5, 8.58, -4.01], ["Al", -7.19, 10.04, 1.95], ["Al", -8.63, 8.63, -0.06], ["Al", -7.14, 9.97, 5.91], ["Al", -8.63, 8.56, 3.97], ["Al", -7.12, 9.91, 9.98], ["Al", -8.56, 8.51, 7.97], ["Al", -8.61, 11.44, -4.06], ["Al", -7.14, 12.91, 1.94], ["Al", -8.57, 11.44, -0.11], ["Al", -7.09, 12.82, 5.97], ["Al", -8.56, 11.46, 4.02], ["Al", -1.43, 4.24, -1.88], ["Al", -8.52, 11.39, 7.99], ["Al", -7.14, 15.66, 2.0], ["Al", -8.59, 14.26, -0.11], ["Al", -4.27, 4.29, -2.0], ["Al", -5.71, 2.84, 3.92], ["Al", -4.34, 7.19, -1.99], ["Al", -5.71, 5.72, -4.01], ["Al", -4.35, 7.14, 1.93], ["Al", -5.74, 5.72, 3.93], ["Al", -18.48, 4.37, 5.95], ["Al", -5.71, 5.76, 7.88], ["Al", -4.3, 9.95, -6.05], ["Al", -5.78, 8.58, -0.02], ["Al", -18.48, 7.18, 5.98], ["Al", -5.74, 8.56, 7.9], ["Al", -4.3, 12.83, 1.94], ["Al", -5.69, 11.35, 7.99], ["Al", -4.29, 15.66, 2.01], ["Al", -18.5, 12.82, 2.06], ["Al", -5.72, 14.24, 4.03], ["Al", -5.77, 17.06, 4.07], ["Al", -15.62, 1.57, -2.01], ["Al", -2.8, 2.83, 0.02], ["Al", -15.66, 1.54, 1.93], ["Al", -2.83, 2.87, 3.96], ["Al", -1.51, 7.14, -1.95], ["Al", -2.84, 5.73, -3.94], ["Al", -15.7, 4.37, -2.02], ["Al", -15.7, 4.32, 1.92], ["Al", -2.94, 8.6, -3.99], ["Al", -15.64, 10.08, -2.0], ["Al", -14.21, 8.58, -11.93], ["Al", -12.8, 4.32, -5.95], ["Ti", -15.77, 15.73, -2.0], ["Ti", -17.1, 2.98, 3.96], ["Ti", -15.67, 7.18, 1.9], ["Ti", -15.65, 9.92, 1.99], ["Ti", -15.56, 9.95, 6.06], ["Ti", -17.05, 8.64, 4.04], ["Ti", -15.61, 12.96, -1.88], ["Ti", -17.05, 11.54, -3.96], ["Ti", -17.02, 11.43, 0.02], ["Ti", -9.99, 4.31, -5.86], ["Ti", -17.04, 11.46, 4.02], ["Ti", -12.83, 1.49, -1.98], ["Ti", -12.79, 1.5, 1.91], ["Ti", -12.92, 4.4, -1.93], ["Ti", -12.91, 4.49, 1.99], ["Ti", -14.23, 2.91, -0.01], ["Ti", -12.88, 4.32, 5.94], ["Ti", -14.36, 14.23, -4.08], ["Ti", -12.79, 7.19, -6.0], ["Ti", -12.74, 7.22, -1.97], ["Ti", -14.28, 5.81, -3.97], ["Ti", -12.81, 7.29, 1.91], ["Ti", -14.38, 5.7, 3.98], ["Ti", -12.83, 18.49, 1.96], ["Ti", -12.8, 9.96, -6.08], ["Ti", -14.18, 8.61, -3.96], ["Ti", -14.28, 8.7, -0.06], ["Ti", -14.09, 8.59, 8.07], ["Ti", -12.81, 12.89, -2.07], ["Ti", -14.2, 11.48, 0.01], ["Ti", -12.82, 12.72, 6.01], ["Ti", -14.19, 11.39, 4.01], ["Ti", -12.88, 15.64, 1.99], ["Ti", -7.04, 7.04, -5.99], ["Ti", -14.2, 14.2, 4.04], ["Ti", -11.27, 0.1, -0.01], ["Ti", -10.11, 4.35, -2.0], ["Ti", -9.99, 4.39, 1.96], ["Ti", -9.88, 4.27, 5.88], ["Ti", -11.42, 3.01, 3.94], ["Ti", -11.43, 5.76, -3.94], ["Ti", -10.02, 7.25, 1.93], ["Ti", -11.52, 17.08, 0.08], ["Ti", -10.0, 10.04, -5.99], ["Ti", -11.28, 8.61, -7.97], ["Ti", -9.98, 10.07, -2.07], ["Ti", -11.28, 8.53, -4.06], ["Ti", -9.96, 10.0, 6.08], ["Ti", -4.17, 1.42, -2.06], ["Ti", -11.35, 8.55, 8.05], ["Ti", -11.46, 11.48, -4.12], ["Ti", -9.92, 12.92, 6.04], ["Ti", -11.26, 11.48, 4.08], ["Ti", -11.4, 14.32, -0.04], ["Ti", -7.11, 1.45, 1.96], ["Ti", -8.53, 11.32, -8.07], ["Ti", -8.54, 2.86, -3.93], ["Ti", -8.5, 2.89, -0.04], ["Ti", -7.1, 4.32, 5.95], ["Ti", -8.55, 2.92, 3.87], ["Ti", -8.53, 5.78, -3.99], ["Ti", -7.2, 7.2, 5.93], ["Ti", -8.6, 17.02, 0.0], ["Ti", -7.18, 12.85, -2.12], ["Ti", -7.15, 15.57, 6.06], ["Ti", -8.55, 14.2, 3.98], ["Ti", -1.45, 9.97, -5.95], ["Ti", -8.53, 17.08, 3.9], ["Ti", -4.23, 1.41, 1.95], ["Ti", -5.62, 0.0, -0.07], ["Ti", -5.66, 2.85, -3.96], ["Ti", -4.24, 4.21, 1.99], ["Ti", -5.56, 2.89, -0.11], ["Ti", -4.27, 4.29, 5.87], ["Ti", -5.74, 5.72, -0.03], ["Ti", -4.38, 7.17, 5.87], ["Ti", -5.72, 8.5, -8.02], ["Ti", -4.39, 10.04, -2.0], ["Ti", -5.73, 8.52, -4.05], ["Ti", -4.36, 9.98, 1.97], ["Ti", -4.46, 9.97, 5.81], ["Ti", -5.78, 8.55, 3.88], ["Ti", -4.38, 12.85, -2.07], ["Ti", -5.75, 11.38, -4.07], ["Ti", -5.71, 11.48, 0.03], ["Ti", -18.48, 10.01, 2.04], ["Ti", -5.76, 11.47, 3.84], ["Ti", -12.72, 1.46, -5.93], ["Ti", -5.74, 14.38, -0.04], ["Ti", -12.79, 7.12, -9.91], ["Ti", -1.4, 12.81, -5.95], ["Ti", -2.87, 11.35, -7.95], ["Ti", -3.01, 5.67, -0.01], ["Ti", -2.95, 5.74, 3.94], ["Ti", -15.63, 7.31, -5.99], ["Ti", -15.63, 7.19, -2.04], ["Ti", -2.97, 8.59, -0.03], ["Ti", -15.66, 10.05, -6.1], ["Ti", -2.99, 11.35, -4.05], ["Ti", -2.88, 11.42, -0.06], ["Ti", -12.73, 9.93, -9.93], ["Ti", -0.07, 5.54, -3.84]]}, "run_times": ["relaxations with the learned potential PET-MAD, and not DFT, 4 runs (204 atoms): 42 to 55 s each on 4 vCPUs (AMD EPYC).", "PBEsol relaxation, in VASP, 4 runs (204 atoms): 666 to 3,013 s each on 32 vCPUs (AMD EPYC, Intel Xeon).", "r²SCAN single point with optical matrix elements, in VASP, 6 runs (204 atoms): 2,502 to 4,322 s each on 32 vCPUs (AMD EPYC, Intel Xeon).", "PBEsol single point with optical matrix elements, in VASP, 6 runs (204 atoms): 1,374 to 4,533 s each on 32 vCPUs (AMD EPYC, Intel Xeon).", "LDA single point with optical matrix elements, in VASP, 6 runs (204 atoms): 1,421 to 3,550 s each on 32 vCPUs (AMD EPYC, Intel Xeon)."]}